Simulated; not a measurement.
{"formula": "YCrO3", "space_group": "Pnma", "property": "magnetic ground state among collinear orders", "method": {"name": "r²SCAN+U (U = 1 eV on Cr)", "program": "dft", "known_error": "On oxides and halides with a U in our tests, it told rightly whether a magnet has a net moment or is an antiferromagnet in 158 of 184, missed measured ordered moments by 0.3 μB on average, and gave an order to 10 of 11 that really have none."}, "notes": ["The moments are spins alone, and a site's is that within a sphere whose radius is about 0.4 of its atom's shortest bond.", "In our tests on oxides, the gap in r²SCAN with a U missed measured ones by 0.5 eV on average, and was about as often too wide as too narrow."], "caution": "Some of these results are doubtful; see the notes after them.", "values": {"magnetic_order": "antiferromagnetic", "kind_of_order_is_decided_in_this_method": true, "net_moment_μB_per_formula_unit": 0.0, "site_moments_μB": {"Cr": [2.38, -2.38]}, "list_of_orders": [{"order": "the ground state's order (spins opposed in all of the Cr–Cr pairs at 3.78 Å, all at 3.82 Å and none at 5.25 Å)", "energy_meV_per_magnetic_atom": -24}, {"order": "spins opposed in half of the Cr–Cr pairs at 3.78 Å, all at 3.82 Å and none at 5.25 Å", "energy_meV_per_magnetic_atom": -21}, {"order": "spins opposed in none of the Cr–Cr pairs at 3.78 Å, all at 3.82 Å and none at 5.25 Å", "energy_meV_per_magnetic_atom": -18.1}, {"order": "spins opposed in all of the Cr–Cr pairs at 3.78 Å, half at 3.82 Å and all at 5.25 Å", "energy_meV_per_magnetic_atom": -15.5}, {"order": "parallel spins", "energy_meV_per_magnetic_atom": 0}]}, "structure": {"cell": {"a": 5.532, "b": 7.548, "c": 5.246}, "sites": [["Y", "4c", 0.0671, 0.25, 0.4821], ["Cr", "4a", 0, 0, 0], ["O", "4c", 0.4638, 0.25, 0.6065], ["O", "8d", 0.1985, 0.5544, 0.6937]], "relaxed_in": "r²SCAN+U (U = 1 eV on Cr)", "starting_structure": "a calculated one from the Materials Project"}, "measured": ["The measured magnetic order is antiferromagnetic, in a G-type pattern, at 12 K, by neutron diffraction, on a powder (Zhu et al., arXiv:2007.08985, 2020).", "The measured ordered moment of its Cr atoms is 2.45 μB, at 12 K, by neutron diffraction, on a powder (Zhu et al., arXiv:2007.08985, 2020).", "A real order can be non-collinear, or repeat over a longer distance than any of the few arrangements that are calculated.", "An ordered moment that is measured by neutrons includes the orbital part, and in an antiferromagnet is lowered by zero-point fluctuations of the spins, while a calculated one is the spin within a sphere."], "ground_state": {"method": "r²SCAN+U", "program": "dft", "energy_above_hull_meV_per_atom": 0}, "notes_on_the_results": {"notes": ["By their coarse meshes of k-points, the list's energies can be several meV off.", "Spins are opposed in all of the Cr–Cr pairs at 3.77 Å and in all at 3.81 Å. The spins form alternating (110) layers, 2.2 Å apart. The pairs that O bridges at over 140° are Cr–O–Cr at 3.77 Å (145°) and 3.81 Å (146°), all opposed.", "This is the lowest state found from 18 collinear starts. The list's distances and energies, per Cr, are from rougher runs with fewer k-points, on the structure relaxed from parallel spins. With the two compared states relaxed and with the full k-points, this state lies 25 meV per Cr below parallel spins. The list leaves out further states, from −15.3 up."]}}